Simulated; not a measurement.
{"material": "VB₂ on AlN(10-10)", "family": "contacts to nitride semiconductors", "design": {"semiconductor": "AlN", "face": "(10-10)", "contact": "VB2"}, "name": "VB₂ on AlN(10-10)", "semiconductor": "AlN", "semiconductor_face": "(10-10)", "contact": "VB2", "contact_structure": "relaxed from COD 2107290", "contact_space_group": "P6/mmm", "spin": "none, so any magnetic order is left out", "terminating_element": null, "segregated_element": null, "method": "Periodic cells of alternating semiconductor and contact, each with two interfaces and its own orientation of the contact, which takes the strain. The learned potential PET-MAD chose each cell's endings and arrangement. Our DFT code then relaxed all but the semiconductor's middle in r²SCAN (PAW, 480 eV). A barrier joins r²SCAN's Fermi level to the bulk's HSE06 band edges through the electrostatic potential in that middle, with spin–orbit coupling in the valence edge. It and the interface energy are means of the cell's two interfaces. The interface energy is against the bulk semiconductor and the strained contact, whose strain energy is the learned potential's, at the chemical potentials given, which are in the middle of any range that is left free, and against the pure element for any added atoms. That with no reservoir has each cell at the potentials that favour it least, of those that the two crystals allow. A relaxation has settled once its forces are under 0.12 eV/Å and the next step promises under 0.03 eV, or once they are under 0.35 eV/Å and two steps have gained under 0.03 eV.", "check_against_measurements": {"summary": "This method failed its comparison with measurements on such contacts. Against published electron barriers of 13 contacts on GaN and AlN, it was 1.16 eV off (root mean square), though studies of n-type and p-type layers differ by more than that among themselves. Within one study, the difference between two contacts was 1.00 eV off, which is worse than the 0.42 eV of predicting none. AlGaN₂, BN, most compounds and interface energies are unchecked. That comparison came before the search was made to favour stoichiometric faces, and a rerun of most of its cases was still worse than predicting none. The calculated gaps of GaN and AlN are 3.15 and 5.61 eV, against a measured 3.43 (Liu et al., MRS Proceedings) and 6.02 (Physical Review B 82, 075208, 2010). So these values are this method's, and aren't known to be a real contact's.", "properties": {}}, "notes": ["every interface is clean and at 0 K; the search lets the outer 3 to 4 Å of each crystal mix, which for a reactive metal can take up most or all of the contact, as that may be only 11 Å thick", "the search is short and can miss the lowest arrangement, and the barriers have no image lowering or band bending", "the k-mesh is shifted to leave out the zone's centre, so states at a band's very edge aren't sampled; a negative barrier means that the Fermi level lies in the band, and its size is rough", "VASP supplied the band edges' small steps from the k-mesh to the true extrema, and the spin–orbit shift", "in choosing the cells, any more or less N than a stoichiometric face has was priced at whichever end of the semiconductor's range of chemical potentials favours it least"], "electron_barrier_eV": 2.58, "hole_barrier_eV": 3.03, "hse06_band_gap_eV": 5.61, "interface_energy_J_per_m2": 2.85, "interface_energy_with_no_reservoir_J_per_m2": 3.98, "values_are": "means over the cells", "cells_without_a_result": 0, "barrier_standard_error_eV": 0.19, "barrier_standard_error_is": "from the 0.27 eV by which such a contact's cells usually scatter", "chemical_potentials_against_the_elements_eV": {"Al": -1.63, "N": -1.63, "V": -1.16, "B": -0.58}, "cells": [{"contact_face": "(11-20)", "contact_strains_percent": [3.1, -3.8], "area_angstrom2": 30.9, "formula": "Al36B29N36V18", "electron_barrier_eV": 2.68, "hole_barrier_eV": 2.93, "interface_energy_J_per_m2": 2.77, "rough_electron_barriers_at_the_semiconductors_upper_and_lower_faces_from_the_field_in_its_middle_eV": [2.82, 2.54], "k_mesh": [6, 6, 1], "largest_force_eV_per_angstrom": 0.109, "relaxation_settled": true, "thickest_mixed_layer_angstrom": 0.0, "contact_atoms": 47, "contact_atoms_over_3.6_angstrom_from_the_semiconductors": 33, "structure_from_the_learned_potential": {"lattice_angstrom": [[3.106, 4.974, 0.0], [-3.106, 4.974, 0.0], [1.553, 2.176, 37.609]], "species": ["V", "V", "B", "B", "B", "B", "B", "V", "V", "B", "B", "B", "V", "V", "B", "Al", "Al", "N", "N", "N", "Al", "N", "Al", "Al", "N", "N", "Al", "N", "N", "Al", "Al", "Al", "N", "Al", "N", "Al", "N", "Al", "N", "Al", "N", "Al", "N", "Al", "N", "Al", "N", "Al", "N", "Al", "N", "Al", "N", "Al", "N", "Al", "N", "Al", "N", "Al", "N", "Al", "N", "Al", "N", "Al", "N", "Al", "N", "Al", "N", "Al", "Al", "N", "N", "N", "N", "Al", "Al", "Al", "Al", "N", "N", "N", "N", "Al", "Al", "V", "V", "B", "B", "B", "B", "V", "V", "B", "B", "B", "B", "V", "V", "B", "B", "B", "B", "V", "V", "B", "B", "B", "B", "V", "V", "B", "B", "B", "B", "V", "V"], "cartesian_positions_angstrom": [[-0.0, 3.089, -15.943], [0.006, 8.063, -15.944], [1.556, 4.753, -15.939], [-1.55, 6.409, -15.89], [1.556, 6.432, -15.881], [-1.55, 4.731, -15.869], [1.556, 3.895, -14.482], [0.039, 5.578, -14.47], [-0.035, 0.603, -14.47], [-1.551, 7.144, -14.331], [1.556, 7.235, -14.335], [-1.552, 3.971, -14.284], [-0.078, 8.083, -13.089], [0.084, 3.111, -13.088], [1.554, 4.753, -13.044], [3.042, 5.012, -11.245], [0.061, 5.013, -11.246], [0.025, 8.051, -11.178], [-0.026, 3.078, -11.179], [-1.554, 5.564, -10.403], [-1.554, 7.455, -10.319], [1.552, 5.585, -10.271], [1.552, 7.467, -10.273], [-1.554, 4.985, -8.528], [1.552, 3.066, -8.537], [-1.554, 3.093, -8.514], [1.552, 4.967, -8.484], [-0.007, 5.57, -7.633], [0.004, 0.597, -7.633], [-0.0, 7.467, -7.612], [-0.001, 2.494, -7.612], [-0.003, 4.987, -5.817], [0.001, 3.089, -5.837], [0.003, 0.013, -5.817], [-0.001, 8.062, -5.837], [-1.553, 2.501, -4.931], [1.553, 5.576, -4.931], [1.553, 2.501, -4.931], [-1.553, 5.576, -4.931], [1.553, 4.988, -3.138], [1.553, 3.089, -3.138], [-1.553, 4.988, -3.138], [-1.553, 3.089, -3.138], [0.0, 2.501, -2.242], [0.0, 0.602, -2.242], [0.0, 7.475, -2.242], [0.0, 5.576, -2.242], [0.0, 0.014, -0.448], [0.0, 8.062, -0.448], [0.0, 4.988, -0.448], [0.0, 3.089, -0.448], [1.553, 2.501, 0.448], [-1.553, 5.576, 0.448], [-1.553, 2.501, 0.448], [1.553, 5.576, 0.448], [-1.553, 4.988, 2.242], [-1.553, 3.089, 2.242], [1.553, 4.988, 2.242], [1.553, 3.089, 2.242], [0.0, 7.475, 3.138], [0.0, 5.576, 3.138], [0.0, 2.501, 3.138], [0.0, 0.602, 3.138], [0.0, 4.988, 4.931], [0.0, 3.089, 4.931], [0.0, 0.014, 4.931], [0.0, 8.062, 4.931], [-1.553, 2.502, 5.822], [1.553, 5.577, 5.832], [1.553, 2.502, 5.822], [-1.553, 5.577, 5.832], [1.554, 4.982, 7.603], [-1.552, 4.982, 7.603], [-1.552, 3.085, 7.64], [1.554, 3.085, 7.64], [0.001, 5.568, 8.51], [0.001, 0.595, 8.51], [0.001, 2.494, 8.524], [0.001, 7.467, 8.524], [0.001, 4.972, 10.266], [0.001, 9.945, 10.266], [0.001, 3.088, 10.358], [0.001, 8.062, 10.358], [-1.552, 5.597, 11.124], [1.554, 5.597, 11.124], [1.553, 7.517, 11.282], [1.553, 2.544, 11.282], [1.556, 5.293, 12.974], [-1.55, 5.293, 12.974], [0.003, 9.37, 14.163], [0.003, 4.396, 14.162], [0.002, 1.152, 14.181], [0.002, 6.125, 14.182], [1.557, 2.785, 14.297], [-1.55, 2.785, 14.297], [0.003, 8.597, 15.706], [0.003, 3.623, 15.706], [0.003, 1.944, 15.71], [0.003, 6.917, 15.712], [1.556, 5.268, 15.773], [-1.549, 5.268, 15.772], [0.003, 1.132, 17.217], [0.003, 6.105, 17.221], [0.003, 9.407, 17.219], [0.003, 4.434, 17.218], [1.557, 2.783, 17.205], [-1.551, 2.783, 17.205], [0.003, 8.59, 18.712], [0.003, 3.616, 18.713], [0.004, 6.923, 18.717], [0.004, 1.95, 18.706], [-1.548, 5.268, 18.713], [1.555, 5.268, 18.713], [0.003, 6.106, 20.218], [0.003, 1.13, 20.191], [0.003, 4.434, 20.207], [0.003, 9.406, 20.211], [-1.555, 2.787, 20.214], [1.56, 2.787, 20.214]]}, "structure_relaxed_in_r2scan": {"lattice_angstrom": [[3.106, 4.974, 0.0], [-3.106, 4.974, 0.0], [1.554, 2.22, 37.534]], "species": ["V", "V", "B", "B", "B", "B", "B", "V", "V", "B", "B", "B", "V", "V", "B", "Al", "Al", "N", "N", "N", "Al", "N", "Al", "Al", "N", "N", "Al", "N", "N", "Al", "Al", "Al", "N", "Al", "N", "Al", "N", "Al", "N", "Al", "N", "Al", "N", "Al", "N", "Al", "N", "Al", "N", "Al", "N", "Al", "N", "Al", "N", "Al", "N", "Al", "N", "Al", "N", "Al", "N", "Al", "N", "Al", "N", "Al", "N", "Al", "N", "Al", "Al", "N", "N", "N", "N", "Al", "Al", "Al", "Al", "N", "N", "N", "N", "Al", "Al", "V", "V", "B", "B", "B", "B", "V", "V", "B", "B", "B", "B", "V", "V", "B", "B", "B", "B", "V", "V", "B", "B", "B", "B", "V", "V", "B", "B", "B", "B", "V", "V"], "cartesian_positions_angstrom": [[-0.002, 3.05, -15.914], [0.004, 8.024, -15.914], [1.554, 4.72, -15.906], [-1.552, 6.372, -15.847], [1.554, 6.398, -15.84], [-1.552, 4.694, -15.824], [1.554, 3.873, -14.448], [0.034, 5.541, -14.453], [-0.032, 0.567, -14.453], [-1.552, 7.113, -14.288], [1.554, 7.196, -14.273], [-1.552, 3.941, -14.225], [-0.094, 8.071, -13.065], [0.096, 3.097, -13.065], [1.554, 4.769, -13.032], [3.037, 5.042, -11.264], [0.069, 5.042, -11.264], [0.019, 8.082, -11.146], [-0.019, 3.109, -11.146], [-1.553, 5.589, -10.402], [-1.553, 7.478, -10.325], [1.553, 5.613, -10.253], [1.553, 7.488, -10.287], [-1.553, 5.001, -8.558], [1.553, 3.079, -8.517], [-1.553, 3.109, -8.504], [1.553, 4.979, -8.501], [-0.007, 5.579, -7.628], [0.007, 0.605, -7.628], [0.002, 7.478, -7.621], [-0.002, 2.505, -7.621], [-0.004, 4.989, -5.833], [0.0, 3.09, -5.826], [0.004, 0.015, -5.833], [-0.0, 8.063, -5.826], [-1.553, 2.501, -4.931], [1.553, 5.576, -4.931], [1.553, 2.501, -4.931], [-1.553, 5.576, -4.931], [1.553, 4.988, -3.138], [1.553, 3.089, -3.138], [-1.553, 4.988, -3.138], [-1.553, 3.089, -3.138], [0.0, 2.501, -2.242], [0.0, 0.602, -2.242], [0.0, 7.475, -2.242], [0.0, 5.576, -2.242], [0.0, 0.014, -0.448], [0.0, 8.062, -0.448], [0.0, 4.988, -0.448], [0.0, 3.089, -0.448], [1.553, 2.501, 0.448], [-1.553, 5.576, 0.448], [-1.553, 2.501, 0.448], [1.553, 5.576, 0.448], [-1.553, 4.988, 2.242], [-1.553, 3.089, 2.242], [1.553, 4.988, 2.242], [1.553, 3.089, 2.242], [0.0, 7.475, 3.138], [0.0, 5.576, 3.138], [0.0, 2.501, 3.138], [0.0, 0.602, 3.138], [0.0, 4.988, 4.931], [0.0, 3.089, 4.931], [0.0, 0.014, 4.931], [0.0, 8.062, 4.931], [-1.553, 2.501, 5.84], [1.553, 5.575, 5.822], [1.553, 2.501, 5.841], [-1.553, 5.575, 5.822], [1.553, 4.985, 7.613], [-1.553, 4.985, 7.613], [-1.552, 3.086, 7.639], [1.553, 3.086, 7.639], [0.0, 5.575, 8.495], [0.0, 0.602, 8.496], [0.0, 2.498, 8.556], [0.0, 7.472, 8.556], [0.001, 4.985, 10.274], [0.001, 9.959, 10.274], [0.001, 3.104, 10.357], [0.001, 8.078, 10.356], [-1.552, 5.619, 11.097], [1.553, 5.619, 11.097], [1.553, 7.562, 11.346], [1.554, 2.588, 11.346], [1.549, 5.297, 12.938], [-1.546, 5.297, 12.938], [0.002, 9.377, 14.11], [0.002, 4.403, 14.116], [0.002, 1.164, 14.127], [0.002, 6.141, 14.131], [1.556, 2.79, 14.263], [-1.552, 2.79, 14.263], [0.002, 8.602, 15.663], [0.002, 3.626, 15.664], [0.002, 1.954, 15.664], [0.002, 6.929, 15.667], [1.554, 5.276, 15.716], [-1.55, 5.276, 15.716], [0.002, 1.14, 17.172], [0.002, 6.114, 17.178], [0.002, 9.412, 17.175], [0.002, 4.438, 17.176], [1.554, 2.79, 17.168], [-1.55, 2.79, 17.168], [0.002, 8.596, 18.672], [0.002, 3.624, 18.675], [0.002, 6.925, 18.676], [0.002, 1.955, 18.666], [-1.549, 5.275, 18.676], [1.553, 5.275, 18.676], [0.002, 6.113, 20.183], [0.002, 1.137, 20.152], [0.002, 4.438, 20.172], [0.002, 9.408, 20.172], [-1.563, 2.789, 20.168], [1.568, 2.789, 20.168]]}}, {"contact_face": "(0001)", "contact_strains_percent": [4.0, -3.8], "area_angstrom2": 30.9, "formula": "Al36B32N36V20", "electron_barrier_eV": 2.47, "hole_barrier_eV": 3.13, "interface_energy_J_per_m2": 2.94, "k_mesh": [6, 6, 1], "largest_force_eV_per_angstrom": 0.086, "relaxation_settled": true, "thickest_mixed_layer_angstrom": 0.0, "contact_atoms": 52, "contact_atoms_over_3.6_angstrom_from_the_semiconductors": 40, "structure_from_the_learned_potential": {"lattice_angstrom": [[3.106, 4.974, 0.0], [-3.106, 4.974, 0.0], [-0.002, 0.003, 38.212]], "species": ["V", "V", "V", "V", "B", "B", "B", "B", "B", "B", "B", "B", "V", "V", "V", "V", "Al", "Al", "N", "N", "N", "N", "Al", "Al", "Al", "N", "Al", "N", "N", "N", "Al", "Al", "Al", "N", "Al", "N", "Al", "N", "Al", "N", "Al", "N", "Al", "N", "Al", "N", "Al", "N", "Al", "N", "Al", "N", "Al", "N", "Al", "N", "Al", "N", "Al", "N", "Al", "N", "Al", "N", "Al", "N", "Al", "N", "Al", "N", "Al", "N", "Al", "Al", "N", "N", "Al", "N", "Al", "N", "Al", "Al", "N", "N", "N", "N", "Al", "Al", "V", "V", "V", "V", "B", "B", "B", "B", "B", "B", "B", "B", "V", "V", "V", "V", "B", "B", "B", "B", "B", "B", "B", "B", "V", "V", "V", "V", "B", "B", "B", "B", "B", "B", "B", "B"], "cartesian_positions_angstrom": [[0.0, 8.14, -16.11], [0.0, 3.167, -16.11], [1.554, 5.659, -16.11], [-1.552, 5.659, -16.11], [0.0, 4.815, -14.587], [0.0, 9.789, -14.587], [1.553, 4.006, -14.548], [0.0, 6.501, -14.543], [-1.553, 4.006, -14.548], [0.0, 1.528, -14.543], [-1.553, 7.305, -14.528], [1.553, 7.305, -14.528], [-1.553, 5.634, -13.197], [1.553, 5.633, -13.197], [0.001, 8.157, -13.1], [0.001, 3.184, -13.1], [-0.0, 9.897, -11.134], [-0.0, 4.924, -11.134], [-0.001, 3.072, -11.128], [-0.001, 8.045, -11.128], [-1.554, 5.58, -10.342], [1.552, 5.58, -10.342], [1.552, 7.458, -10.307], [-1.554, 7.459, -10.307], [-1.554, 4.968, -8.492], [-1.554, 3.079, -8.522], [1.552, 4.968, -8.492], [1.552, 3.079, -8.522], [-0.001, 5.57, -7.636], [-0.001, 0.597, -7.636], [-0.001, 2.496, -7.613], [-0.001, 7.469, -7.613], [0.0, 4.985, -5.812], [-0.0, 3.088, -5.837], [0.0, 0.012, -5.812], [-0.0, 8.062, -5.837], [-1.553, 2.501, -4.931], [1.553, 5.576, -4.931], [1.553, 2.501, -4.931], [-1.553, 5.576, -4.931], [1.553, 4.988, -3.138], [1.553, 3.089, -3.138], [-1.553, 4.988, -3.138], [-1.553, 3.089, -3.138], [0.0, 2.501, -2.242], [0.0, 0.602, -2.242], [0.0, 7.475, -2.242], [0.0, 5.576, -2.242], [0.0, 0.014, -0.448], [0.0, 8.062, -0.448], [0.0, 4.988, -0.448], [0.0, 3.089, -0.448], [1.553, 2.501, 0.448], [-1.553, 5.576, 0.448], [-1.553, 2.501, 0.448], [1.553, 5.576, 0.448], [-1.553, 4.988, 2.242], [-1.553, 3.089, 2.242], [1.553, 4.988, 2.242], [1.553, 3.089, 2.242], [0.0, 7.475, 3.138], [0.0, 5.576, 3.138], [0.0, 2.501, 3.138], [0.0, 0.602, 3.138], [0.0, 4.988, 4.931], [0.0, 3.089, 4.931], [0.0, 0.014, 4.931], [0.0, 8.062, 4.931], [-1.553, 2.499, 5.813], [1.553, 5.576, 5.837], [1.553, 2.499, 5.813], [-1.553, 5.576, 5.837], [1.554, 4.984, 7.613], [-1.552, 4.984, 7.613], [-1.552, 3.085, 7.636], [1.554, 3.085, 7.636], [0.001, 7.457, 8.493], [0.0, 0.594, 8.521], [0.001, 2.483, 8.493], [0.0, 5.567, 8.521], [0.001, 9.947, 10.305], [0.001, 4.974, 10.305], [0.0, 3.095, 10.344], [0.0, 8.069, 10.344], [-1.552, 5.561, 11.124], [1.554, 5.561, 11.124], [-1.552, 7.412, 11.131], [1.554, 7.412, 11.131], [-1.552, 5.668, 13.097], [1.554, 5.668, 13.097], [-0.0, 8.121, 13.193], [-0.0, 3.147, 13.193], [-0.0, 4.818, 14.526], [-0.0, 9.792, 14.526], [1.553, 4.014, 14.543], [-1.553, 4.014, 14.543], [-0.0, 6.492, 14.545], [-0.0, 1.519, 14.545], [-1.553, 7.301, 14.584], [1.553, 7.301, 14.584], [-0.0, 3.173, 16.108], [-0.0, 8.147, 16.108], [-1.554, 5.654, 16.109], [1.552, 5.654, 16.109], [-1.554, 7.305, 17.594], [-0.001, 4.818, 17.592], [-0.001, 9.792, 17.592], [1.552, 7.305, 17.594], [1.552, 4.01, 17.595], [-0.001, 6.497, 17.591], [-0.001, 1.523, 17.591], [-1.554, 4.01, 17.595], [-0.002, 3.171, 19.108], [-1.555, 5.658, 19.103], [1.551, 5.658, 19.103], [-0.002, 8.145, 19.108], [-1.555, 7.306, 20.618], [-0.002, 4.819, 20.616], [-0.002, 9.793, 20.616], [1.551, 7.306, 20.618], [1.551, 4.011, 20.62], [-0.002, 6.498, 20.616], [-0.002, 1.524, 20.616], [-1.555, 4.011, 20.62]]}, "structure_relaxed_in_r2scan": {"lattice_angstrom": [[3.106, 4.974, 0.0], [-3.106, 4.974, 0.0], [-0.0, 0.0, 38.368]], "species": ["V", "V", "V", "V", "B", "B", "B", "B", "B", "B", "B", "B", "V", "V", "V", "V", "Al", "Al", "N", "N", "N", "N", "Al", "Al", "Al", "N", "Al", "N", "N", "N", "Al", "Al", "Al", "N", "Al", "N", "Al", "N", "Al", "N", "Al", "N", "Al", "N", "Al", "N", "Al", "N", "Al", "N", "Al", "N", "Al", "N", "Al", "N", "Al", "N", "Al", "N", "Al", "N", "Al", "N", "Al", "N", "Al", "N", "Al", "N", "Al", "N", "Al", "Al", "N", "N", "Al", "N", "Al", "N", "Al", "Al", "N", "N", "N", "N", "Al", "Al", "V", "V", "V", "V", "B", "B", "B", "B", "B", "B", "B", "B", "V", "V", "V", "V", "B", "B", "B", "B", "B", "B", "B", "B", "V", "V", "V", "V", "B", "B", "B", "B", "B", "B", "B", "B"], "cartesian_positions_angstrom": [[-0.0, 8.151, -16.176], [-0.0, 3.177, -16.176], [1.553, 5.669, -16.195], [-1.553, 5.669, -16.195], [-0.0, 4.822, -14.645], [-0.0, 9.796, -14.645], [1.553, 4.012, -14.623], [-0.0, 6.509, -14.643], [-1.553, 4.012, -14.623], [-0.0, 1.535, -14.643], [-1.553, 7.32, -14.622], [1.553, 7.32, -14.622], [-1.553, 5.666, -13.319], [1.553, 5.666, -13.319], [-0.0, 8.139, -13.162], [-0.0, 3.166, -13.162], [-0.0, 9.944, -11.164], [-0.0, 4.97, -11.164], [-0.0, 3.104, -11.152], [-0.0, 8.078, -11.152], [-1.553, 5.6, -10.307], [1.553, 5.6, -10.307], [1.553, 7.48, -10.329], [-1.553, 7.48, -10.329], [-1.553, 4.98, -8.506], [-1.553, 3.09, -8.518], [1.553, 4.98, -8.506], [1.553, 3.09, -8.518], [-0.0, 5.576, -7.624], [-0.0, 0.602, -7.624], [-0.0, 2.503, -7.625], [-0.0, 7.476, -7.625], [-0.0, 4.987, -5.825], [-0.0, 3.089, -5.83], [-0.0, 0.013, -5.825], [-0.0, 8.062, -5.83], [-1.553, 2.501, -4.931], [1.553, 5.576, -4.931], [1.553, 2.501, -4.931], [-1.553, 5.576, -4.931], [1.553, 4.988, -3.138], [1.553, 3.089, -3.138], [-1.553, 4.988, -3.138], [-1.553, 3.089, -3.138], [0.0, 2.501, -2.242], [0.0, 0.602, -2.242], [0.0, 7.475, -2.242], [0.0, 5.576, -2.242], [0.0, 0.014, -0.448], [0.0, 8.062, -0.448], [0.0, 4.988, -0.448], [0.0, 3.089, -0.448], [1.553, 2.501, 0.448], [-1.553, 5.576, 0.448], [-1.553, 2.501, 0.448], [1.553, 5.576, 0.448], [-1.553, 4.988, 2.242], [-1.553, 3.089, 2.242], [1.553, 4.988, 2.242], [1.553, 3.089, 2.242], [0.0, 7.475, 3.138], [0.0, 5.576, 3.138], [0.0, 2.501, 3.138], [0.0, 0.602, 3.138], [0.0, 4.988, 4.931], [0.0, 3.089, 4.931], [0.0, 0.014, 4.931], [0.0, 8.062, 4.931], [-1.553, 2.5, 5.823], [1.553, 5.576, 5.827], [1.553, 2.5, 5.823], [-1.553, 5.576, 5.827], [1.553, 4.989, 7.621], [-1.553, 4.989, 7.621], [-1.553, 3.089, 7.62], [1.553, 3.089, 7.62], [-0.0, 7.467, 8.5], [-0.0, 0.603, 8.512], [-0.0, 2.493, 8.5], [-0.0, 5.577, 8.512], [-0.0, 9.967, 10.322], [-0.0, 4.993, 10.322], [-0.0, 3.114, 10.3], [-0.0, 8.087, 10.3], [-1.553, 5.591, 11.141], [1.553, 5.591, 11.141], [-1.553, 7.456, 11.155], [1.553, 7.456, 11.155], [-1.553, 5.653, 13.151], [1.553, 5.653, 13.151], [-0.0, 8.153, 13.304], [-0.0, 3.18, 13.304], [-0.0, 4.834, 14.607], [-0.0, 9.807, 14.607], [1.553, 4.023, 14.628], [-1.553, 4.023, 14.628], [-0.0, 6.5, 14.608], [-0.0, 1.526, 14.608], [-1.553, 7.31, 14.63], [1.553, 7.31, 14.63], [-0.0, 3.183, 16.18], [-0.0, 8.156, 16.18], [-1.553, 5.665, 16.161], [1.553, 5.665, 16.161], [-1.553, 7.312, 17.66], [-0.0, 4.827, 17.662], [-0.0, 9.801, 17.662], [1.553, 7.312, 17.66], [1.553, 4.018, 17.662], [-0.0, 6.504, 17.659], [-0.0, 1.531, 17.659], [-1.553, 4.018, 17.662], [-0.0, 3.178, 19.179], [-1.553, 5.665, 19.172], [1.552, 5.665, 19.172], [-0.0, 8.152, 19.179], [-1.553, 7.314, 20.69], [-0.0, 4.826, 20.692], [-0.0, 9.799, 20.692], [1.552, 7.314, 20.69], [1.552, 4.018, 20.692], [-0.0, 6.505, 20.69], [-0.0, 1.531, 20.69], [-1.553, 4.018, 20.692]]}}], "notes_on_the_results": {"notes": ["the search could add or remove atoms at the chemical potentials given, as if from a reservoir, and the interface energy includes what that gained; had the two crystals been their only source, with pure elements left over, the same cells would give 3.98 J/m², or less if those elements reacted in turn"]}, "run_times": ["structure search with the learned potential PET-MAD, 4 runs (119 to 192 atoms): 627 to 988 s each on 16 vCPUs (AMD EPYC).", "r²SCAN relaxation in our DFT code, 2 runs (119 to 124 atoms): 222 to 351 s each on 16 vCPUs (AMD EPYC).", "r²SCAN single point in our DFT code (119 atoms): 435 s on 16 vCPUs (AMD EPYC).", "r²SCAN single point in our DFT code (124 atoms): 135 s on 16 vCPUs (AMD EPYC)."]}